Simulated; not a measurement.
{"formula": "Sc3Sb2O2", "space_group": "C2/m", "property": "optical response and colour of a metal", "method": {"name": "r²SCAN", "program": "dft", "known_error": "In our tests on 21 metals, its reflectance near 633 nm missed the measured one by 4 percentage points in the median, but by 19 to 28 in copper, TiN and AuAl₂, and in an earlier test by 38 in VN."}, "notes": ["The spectrum is that of independent particles, without local fields or spin–orbit coupling. The free electrons' damping isn't calculated, but taken as 0.1 eV. The transitions between bands are smeared by 0.1 eV, and their lifetimes, which would smooth peaks and dips, are left out.", "A reflectance is a flat surface's at normal incidence, and the colour is that of its mirror reflection in daylight. They and ε are means over polarisations. The film is free-standing and has that mean ε, and the sunlight is AM1.5G. The sphere is far smaller than the wavelength, and a value for a range is a mean over photon energy.", "The lowest plasmon is taken as the first energy at which ε₁ rises through zero with an ε₂ under 2, or under 5 if that zero is sharp. The strongest peak of energy loss can lie far higher."], "caution": "Some of these results are doubtful; see the notes after them.", "values": {"unscreened_plasma_energy_of_free_electrons_eV": 3.11, "least_unscreened_plasma_energy_over_polarisations_eV": 0.42, "polarisation_of_plasmon_and_onset": "in the direction in which the crystal conducts best", "lowest_plasmon_eV": 6.12, "interband_onset_eV": null, "reflectance_percent": {"450 nm": 42, "550 nm": 39, "633 nm": 40, "650 nm": 40}, "permittivity_at_633_nm": {"ε1": 10, "ε2": 10}, "interband_ε2": {"0.5 eV": 18, "0.75 eV": 3.8, "1 eV": 1.7, "1.25 eV": 4.1, "1.5 eV": 5.2, "2 eV": 9.8, "3 eV": 12, "5 eV": 7.2}, "colour_CIELAB": {"L*": 69, "a*": 0, "b*": -2, "C*": 2}, "sunlight_absorbed_by_an_opaque_piece_percent": 57, "daylight_through_a_10_nm_film_percent": 36, "width_of_hyperbolic_range_eV": 0.66, "absorption_of_a_small_sphere_in_water_um2_per_um3": {"400 to 700 nm": 12, "700 to 1350 nm": 5.0}, "mean_interband_ε2_from_800_to_2500_nm": 4.9}, "structure": {"cell": {"a": 11.558, "b": 3.559, "c": 6.947, "beta": 107.51}, "sites": [["Sc", "2a", 0, 0, 0], ["Sc", "4i", 0.3046, 0, 0.2013], ["Sb", "4i", 0.3854, 0, 0.6583], ["O", "4i", 0.1614, 0, 0.9207]], "relaxed_in": "r²SCAN", "starting_structure": "a calculated one from the Alexandria database"}, "ground_state": {"method": "r²SCAN", "program": "dft", "energy_above_hull_meV_per_atom": 98, "magnetic_order": "none"}, "notes_on_the_results": {"notes": ["The free electrons' plasma energy is 3.11 eV (5.3 along b, 0.6 at 30° from c and 0.4 at 12° from a). The plasmon is given for light polarised in the direction in which the crystal conducts best. That polarisation's ε₁ first rises through zero at 1.78 eV, but with an ε₂ of 8.4 that is too damped to count as a plasmon. The lowest zero that is sharp, or has little loss, is the plasmon at 6.12 eV.", "Up to 8 eV, the mean ε₂ of the transitions between bands has a local peak of 14 at 2.6 eV. For light polarised in the direction in which the crystal conducts best, the ε₂ of the transitions between bands is already over 1 at 0.3 eV, the lowest energy that is looked at, so no onset is given. A clear window, in which it stays under 1 just above the plasmon, is looked for only where the plasmon lies under 5 eV.", "At 633 nm, depending on the polarisation, the reflectance runs from 37 to 45%, a contrast of 8 points.", "The absorption of a small sphere of it in water has no strong, clear peak between 0.5 and 5 eV, but rises to 70 μm² per μm³ by 5 eV. The sphere's plasmon needs ε₁ near −3.5 and a small ε₂.", "From 0.44 eV to 1.10 eV the crystal is hyperbolic: ε₁ is negative for one polarisation and positive for another, and in both larger in size than ε₂. The loss matters least at 0.80 eV, where ε is −35 + 8.9i along b and 11 + 0.30i at 23° from a. Its lower end is set by the positive ε₁, and just beyond it ε is 9.7 + 10i at 5° from a. Its upper end is set by the negative ε₁, and just beyond it ε is −7.4 + 7.5i along b.", "Its free electrons move almost only along one direction. Such a metal often opens a gap by a Peierls distortion, which needs a larger cell or less symmetry than the relaxation allows."]}, "run_times": {"this_property": ["r²SCAN single point with independent-particle optics (7 atoms, 525 k-points, 93 bands, k·p interpolation between the k-points): 51 s on 4 vCPUs (AMD EPYC)."]}}